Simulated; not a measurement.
{"formula": "C12H8CuN6O7", "space_group": "C2/c", "property": "Bader charges", "method": {"name": "r²SCAN+rVV10, with Bader's analysis of the density", "program": "our DFT code", "known_error": "In our tests on over 100 crystals, our DFT code's and VASP's mean charges of an element differed by 0.01 e in the median, and by about 0.3 e at most, in perchlorates, where our DFT code's match a calculation with all the electrons."}, "notes": ["Sites are numbered by element in the order of the structure's list, and are given only where an element's atoms differ by 0.05 e or more.", "A Bader charge is not an oxidation state: in a salt it's usually smaller, and in an alloy it also counts how the atoms share the space.", "Our own script averages the atoms' charges, and gives any maximum of the density on a bond between two like atoms of a non-metal or metalloid to those atoms.", "The remaining notes are on the crystal's structure and ground state.", "Without a U, the gap in r²SCAN+rVV10 of a compound with moments on an open d shell can be several times too narrow.", "r²SCAN+rVV10 can choose the wrong magnetic order, or give one to a crystal that really has none."], "caution": "The crystal's structure or ground state is in some doubt; see the notes after the results.", "values": {"mean_charges_e": {"Cu": 1.19, "C": 0.39, "O": -0.64, "N": -0.39, "H": 0.12}, "charges_of_unlike_sites_e": {"C1": 1.2, "C2": 0.58, "C3": 0.54, "C4": 0.01, "C5": 0.0, "C6": -0.01, "O1": -1.14, "O2": -0.54, "O3": -0.61, "O4": -0.53, "N1": -0.75, "N2": -1.3, "N3": 0.89}, "mean_basin_volumes_Å3": {"Cu": 9.9, "C": 9.7, "O": 15.0, "N": 10.5, "H": 5.8}}, "structure": {"cell": {"a": 13.742, "b": 9.064, "c": 12.082, "beta": 112.01}, "sites": [["Cu", "4a", 0, 0, 0], ["C", "8f", 0.0273, 0.2372, 0.1795], ["C", "8f", 0.067, 0.2927, 0.0922], ["C", "8f", 0.1008, 0.2369, 0.9234], ["C", "8f", 0.1125, 0.4313, 0.1016], ["C", "8f", 0.1489, 0.3725, 0.928], ["C", "8f", 0.1552, 0.4709, 0.0185], ["O", "4e", 0, 0.3304, 0.25], ["O", "8f", 0.1427, 0.2177, 0.6881], ["O", "8f", 0.1456, 0.074, 0.5434], ["O", "8f", 0.2203, 0.2912, 0.3601], ["N", "8f", 0.0174, 0.0995, 0.2034], ["N", "8f", 0.0614, 0.1977, 0.0046], ["N", "8f", 0.19, 0.1699, 0.6268], ["H", "8f", 0.0939, 0.157, 0.8541], ["H", "8f", 0.1155, 0.5049, 0.1733], ["H", "8f", 0.1827, 0.3981, 0.8626], ["H", "8f", 0.1945, 0.4243, 0.524]], "relaxed_in": "r²SCAN+rVV10", "starting_structure": "a measured one from the Crystallography Open Database"}, "ground_state": {"method": "r²SCAN+rVV10", "program": "our DFT code", "energy_above_hull_meV_per_atom": 479, "magnetic_order": "ferromagnetic", "kind_of_order_is_decided_in_this_method": false}, "notes_on_the_results": {"notes": ["The basins leave out 2% of the cell, where the density is under 0.001 electrons per bohr³.", "The remaining notes are on the crystal's structure and ground state.", "The magnetic order is undecided, since the lowest states are too close to rank with confidence."]}, "run_times": {"this_property": ["Our DFT code, r²SCAN+rVV10 single point with Bader charges (68 atoms, 63 k-points, spin-polarised): 96 s on 16 vCPUs (AMD EPYC)."]}}